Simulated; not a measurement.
{"formula": "Na3P3O6N3H3·H2O", "space_group": "C2", "property": "spontaneous polarisation and its reversal", "method": {"name": "r²SCAN, by the Berry phase along a path from a relaxed non-polar structure, at 0 K", "program": "The DFT code, with our own scripts for that structure, the path, the branch and the barrier", "known_error": "In our only test against measurement of a route that moves protons, the tilting of thiourea's molecules, the polarisation was 1.9 times the measured one, and in ice a route that passes them between molecules gave one opposite to the molecules' own dipoles."}, "notes": ["The polarisation is the change from the reference, a non-polar structure halfway to the reversed crystal, on the one branch that the Berry phase follows over 6 points of a path from there to the crystal, which are interpolated and not relaxed. It is the charge that this route carries, and one that moves other atoms, or turns whole molecules, can give another size or the opposite sign.", "Protons move on this route. One that turns whole molecules or groups right over isn't tried, and may be far easier, with a polarisation of another size or the opposite sign.", "The reference was relaxed with its symmetry held, and is given with its own axes, origin and order of sites.", "The reference is the top of the path. Another route could be easier.", "The ideal field comes from the path's steepest slope of the energy against the polarisation, with the whole crystal turning over at once. Real crystals switch at far lower fields, by moving the walls between domains, if they don't break down first.", "Of two far references that were found, DFT was given only the one that a learned potential, PET-OMat, chose after relaxing each itself. No value here is the potential's.", "References were sought only in the crystal's primitive cell. An antipolar order that needs a larger cell wasn't tried, and could lie far lower, even below the crystal.", "The remaining notes are on the crystal's structure and ground state.", "The gap in r²SCAN is typically 20 to 30% too narrow, by our tests."], "caution": "Some of these results are doubtful; see the notes after them.", "structure": {"cell": {"a": 9.814, "b": 12.214, "c": 7.627, "beta": 104.12}, "sites": [["Na", "2a", 0, 0, 0], ["Na", "2a", 0, 0.3001, 0], ["Na", "4c", 0.12, 0.1569, 0.3839], ["Na", "4c", 0.2244, 0.4468, 0.4306], ["P", "4c", 0.1386, 0.5338, 0.8076], ["P", "4c", 0.1451, 0.7758, 0.8291], ["P", "4c", 0.2293, 0.1463, 0.8431], ["O", "2b", 0, 0.3017, 0.5], ["O", "2b", 0, 0.9911, 0.5], ["O", "4c", 0.0186, 0.4523, 0.7657], ["O", "4c", 0.032, 0.8619, 0.792], ["O", "4c", 0.0787, 0.1488, 0.8541], ["O", "4c", 0.224, 0.2937, 0.2368], ["O", "4c", 0.2355, 0.6353, 0.3368], ["O", "4c", 0.2363, 0.0143, 0.2687], ["N", "4c", 0.0708, 0.6575, 0.7418], ["N", "4c", 0.192, 0.7593, 0.0551], ["N", "4c", 0.1916, 0.5385, 0.0345], ["H", "4c", 0.0101, 0.9427, 0.6059], ["H", "4c", 0.0226, 0.3506, 0.6052], ["H", "4c", 0.0368, 0.6585, 0.2972], ["H", "4c", 0.1246, 0.7958, 0.1207], ["H", "4c", 0.1168, 0.507, 0.0929]], "relaxed_in": "r²SCAN", "starting_structure": "a measured one from the Crystallography Open Database"}, "values": {"spontaneous_polarisation_μC_per_cm2": 5.6, "switching_barrier_upper_bound_meV_per_atom": 5.6, "polar_well_depth_upper_bound_meV_per_atom": 5.6, "ideal_switching_field_upper_bound_MV_per_cm": 23.4, "its_components_along_the_axes_μC_per_cm2": {"b": 5.6}, "quanta_between_branches_μC_per_cm2": {"b": 44.1}, "shifts_along_the_polarisation_Å": {"Na1": -0.01, "Na2": 0.0, "Na3": 0.08, "Na4": 0.57, "P1": 0.06, "P2": 0.05, "P3": -0.05, "O1": -0.07, "O2": -0.03, "O3": 0.1, "O4": 0.06, "O5": -0.02, "O6": 0.05, "O7": -0.18, "O8": 0.04, "N1": 0.09, "N2": -0.03, "N3": -0.01, "H1": -0.03, "H2": -0.06, "H3": 0.1, "H4": -0.01, "H5": 0.03}, "reference_band_gap_eV": 5.45, "reference_energy_above_the_crystal_meV_per_atom": 5.6, "reference_structure": {"space_group": "C2/m", "cell": {"a": 9.819, "b": 12.165, "c": 7.616, "beta": 104.33}, "sites": [["Na", "4e", 0.25, 0.25, 0], ["Na", "4h", 0, 0.15, 0.5], ["Na", "4i", 0.1185, 0, 0.8817], ["P", "4i", 0.2297, 0, 0.3393], ["P", "8j", 0.1411, 0.3788, 0.3213], ["O", "4g", 0, 0.1569, 0], ["O", "4i", 0.0795, 0, 0.3524], ["O", "4i", 0.2642, 0, 0.1584], ["O", "8j", 0.0253, 0.2938, 0.2795], ["O", "8j", 0.2302, 0.139, 0.749], ["N", "4i", 0.4308, 0, 0.7559], ["N", "8j", 0.1911, 0.3889, 0.548], ["H", "4i", 0.4613, 0, 0.2029], ["H", "8j", 0.0172, 0.2055, 0.1072], ["H", "8j", 0.1212, 0.354, 0.611]]}}, "ground_state": {"method": "r²SCAN", "program": "dft", "energy_above_hull_meV_per_atom": 27, "magnetic_order": "none"}, "notes_on_the_results": {"notes": ["The shifts of the crystal's sites run from the reference to the crystal, and are measured from the mean of the O atoms. The largest shift in any direction is 0.77 Å, of Na.", "The path has a gap at every point that was calculated.", "The search went on to far references, which take a large shear, or a shift of over 1.2 Å for some atom or 0.56 Å as a root mean square, but any that DFT was given couldn't be relaxed, or changed too far as it relaxed."]}, "run_times": {"this_property": ["r²SCAN relaxation, 4 runs (42 atoms): from 15 s (3×3×3 k-mesh, 6 steps) to 64 s (3×3×3 k-mesh, 23 steps) on 16 vCPUs (AMD EPYC), summing to 1.9 min.", "r²SCAN single point (42 atoms, 96 k-points): 15 s on 16 vCPUs (AMD EPYC).", "r²SCAN single point with band energies, 2 runs (42 atoms, 3×3×3 k-mesh): 16 s (bands at 37 k-points) and 23 s (bands at 81 k-points) on 16 vCPUs (AMD EPYC).", "r²SCAN single point with Berry-phase polarisation, 6 runs (42 atoms, 4×4×4 k-mesh): 13 to 19 s each on 16 vCPUs (AMD EPYC), summing to 1.7 min.", "The learned potential PET-OMat, screening of polarisation-switching paths (42 atoms, 2 paths): 36 s on 4 vCPUs (AMD EPYC).", "Together these used 75 vCPU-minutes."]}}